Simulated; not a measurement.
{"defect": "Al in place of Zn", "place": "2.4 Å into the amorphous InGaZn₄O₇ from interface 2, amorphous InGaZn₄O₇ over amorphous Al₂O₃", "stack": "amorphous Al₂O₃ on amorphous InGaZn₄O₇", "series": ["Al on the Zn site of amorphous InGaZn₄O₇ in a stack of amorphous Al₂O₃ on amorphous InGaZn₄O₇, by its depth at interface 2, amorphous InGaZn₄O₇ over amorphous Al₂O₃"], "model": "The clean cell has 273 atoms and is 11.0 × 11.0 Å in the plane. It repeats 14 Å of amorphous InGaZn₄O₇ and 11 Å of amorphous Al₂O₃, with no vacuum. The periodic stack has 14 Å of amorphous InGaZn₄O₇ and 11 Å of amorphous Al₂O₃, with two abrupt interfaces and no hydrogen. Both glasses were melted and quenched together, with walls to keep their cations from mixing, on the learned potential NEP89, and then annealed on the learned potential PET-MAD, while a restraint kept the layers from polarising along the normal. This one was chosen from 10 that r²SCAN relaxed, by their energies, gaps, built-in fields and odd coordinations. r²SCAN aged it by keeping whichever of 490 local disturbances lowered it, and relaxed its atoms and its period at a fixed area. The disorder of so small a cell leaves a built-in field of about 0.6 V/nm in the amorphous Al₂O₃, in r²SCAN. It is one model of many possible local structures.", "method": "Plane-wave PAW DFT in our DFT code, with waves that fade out about a cutoff of 510 eV and end at 561, the one k-point (¼, ¼, ¼) and 0.01 eV of Gaussian smearing. The meta-GGA r²SCAN and the screened hybrid HSE06 each relaxed all the atoms, at a fixed lattice. The learned potential PET-MAD, which knows no charge, relaxed 54 starts near this site and proposed 13 forms. Rough neutral single points, and then the relaxed states' orbitals, suggested which charges could be stable with the Fermi level between about -0.2 and 2.7 eV on HSE06's scale below. No charge past ±4 was tried, nor past ±2 in a cell that differs from the clean one only by an O atom or an added H. r²SCAN relaxed the likeliest forms, and some that were built by rule, with the charge +1 or 0. In each charge that it held, it also relaxed any new form among the lowest two that another learned potential found from those forms and 32 or more distortions. That search had two rounds, whose starts and forms are counted together, repeats included. The second had more and other distortions, and handed up to twice as many forms to r²SCAN. HSE06 relaxed the lowest of them and further starts, with the charge +1 or 0. Each charge's lowest state was then solved again, in every functional, with a free spin and a search for lower electronic states. A charge counts only if it stays at the defect. Its periodic images are removed by this study's own solution of Komsa and Pasquarello's model, with a Gaussian charge and a fitted dipole between layers of calculated permittivity, lined up at the far atoms. As a check, HSE06 relaxed each state again in a cell of twice the area, without that search. A layer's band edges are calculated apart, in the same functional on a k-mesh, and lined up by the potential at its inner atoms. They are the bulk material's, and lack a thin layer's confinement, though a monolayer's are those of the lone sheet. A crystal's have r²SCAN's shift from spin–orbit coupling, which nothing else has, and a glass's lie in the tails of its bands. No energy has vibrations or temperature.", "known_errors": "Against 10 measured levels of dangling bonds at Si and SiC under SiO₂, HSE06 was 0.58 eV off on average (28% of the gap). That failed our check, as it did no better between like cases than predicting no change. On Si its +1/0 levels were on average 0.31 eV too low (28%), and its 0/−1 levels 0.13 eV too high (12%). On SiC those of a C adatom over a second-layer C, which may not be the measured centre, were 2.01 eV too high (62%). Against 46 measured levels of main-group defects in bulk crystals, placed in the middle of such stacks' channels, HSE06 gave a value for 43, and was 0.13 eV off on average (7% of the gap). That missed our marks, but beat predicting no change between like cases. Against 24 measured levels of transition metals placed likewise, HSE06 was 0.18 eV off on average (13% of the gap). That passed our check. Against 9 measured levels in insulators, which are less surely assigned, HSE06 gave a value for 7, and was 0.54 eV off on average (8% of the insulator's calculated gap), mostly too low. That missed our marks, but beat predicting no change between like cases. Against 36 measured valence offsets at insulators, HSE06 was 0.73 eV off on average (36% of their size), mostly too low. That missed our marks, but beat predicting no change between like cases. HSE06's isotropic hyperfine couplings were a median of 22% from 9 measured ones. That missed our marks, but beat predicting no change between like cases. A 4×4 k-mesh moved r²SCAN's formation energies of seven defects by up to 0.03 eV (about 1%) in a stack on Si that is 12 Å wide, and a Si vacancy's by 0.18 eV (about 5%) in one of 11 Å. The search for forms had one round unless the method says two, and it can miss a lower one, above all in a glass. After one round, a harder search put some charge over 0.1 eV lower in r²SCAN in 18 of 70 random defects, by 0.55 eV on average (19% of those formation energies) and up to 1.3. After two, a third round did so in 8 of 50 others, by 0.47 eV on average (23% of those formation energies) and up to 1.0. A state with fewer than two unpaired electrons had our DFT code's light search for lower electronic states, and its standard one lowered none of 180 such states. In 139 defects, VASP's r²SCAN levels on the same structures differed by 0.02 eV on average (0.8% of the first layer's HSE06 gap).", "notes": ["None of the other charges that were tried gave HSE06 a deep level in that range. This cell can't show a shallow level."], "conventions": "Edges, levels and orbitals count from each functional's own valence edge of amorphous InGaZn₄O₇, where that layer comes nearest to the defect. A formation energy has the Fermi level there, and exchanges atoms with fcc Al and hcp Zn. A solid element has its r²SCAN structure, a dense k-mesh, and no spin unless it's Cr, Mn, Fe, Co or Ni. A hybrid's energy for a metal is a doubtful zero, as the program often warned there of an unstable state, and its search lowered Co and Ni by 0.1 to 0.3 eV an atom. Atoms keep their numbers in the clean stack. The near atoms' places count from the defect's centre, with z across the layers. Each is at its periodic image nearest that, so a bond may cross the cell's edge. An IAO charge is an atom's charge in our DFT code's intrinsic atomic orbitals.", "the_site_in_the_clean_stack_in_HSE06": {"atoms": [{"atom": "Zn59", "bonds_angstrom": ["O 1.936", "O 1.944", "O 1.972", "O 1.981"], "bond_angles_degrees": [89.8, 109.5, 111.4, 111.6, 112.2, 120.9], "iao_charge": 1.46}]}, "band_edges_eV": {"HSE06": {"amorphous InGaZn₄O₇": {"valence": 0.0, "conduction": 2.47}, "amorphous Al₂O₃": {"valence": -0.17, "conduction": 5.27}}, "HISS": {"amorphous InGaZn₄O₇": {"valence": 0.0, "conduction": 3.4}, "amorphous Al₂O₃": {"valence": -0.27, "conduction": 6.24}}, "TASK": {"amorphous InGaZn₄O₇": {"valence": 0.0, "conduction": 2.25}, "amorphous Al₂O₃": {"valence": -0.36, "conduction": 5.76}}, "r²SCAN": {"amorphous InGaZn₄O₇": {"valence": 0.0, "conduction": 1.32}, "amorphous Al₂O₃": {"valence": -0.2, "conduction": 4.17}}}, "lowest held charges as the Fermi level rises through the gap of amorphous InGaZn₄O₇": {"HSE06": ["+1"], "HISS": ["+1"], "TASK": ["+1"], "r²SCAN": ["+1"]}, "charge_states": [{"charge": "+1", "formation_energy_eV": {"HSE06": -6.05, "HISS": -6.77, "r²SCAN": -5.18}, "in_HSE06": {"net_spin_moment_mu_B": 0, "atoms": [{"atom": "Al274", "bonds_angstrom": {"O97": 1.757, "O226": 1.762, "O95": 1.782, "O251": 1.807}, "bond_angles_degrees": [97.7, 107.8, 110.4, 112.4, 113.5, 114.9], "iao_charge": 1.13}, {"atom": "Zn39", "bonds_angstrom": {"O240": 1.927, "O117": 1.978, "O241": 1.985}, "bond_angles_degrees": [114.7, 118.3, 123.0], "iao_charge": 1.53, "iao_charge_in_the_clean_stack": 1.52}, {"atom": "O89", "bonds_angstrom": {"Zn47": 1.966, "Zn50": 1.972, "Zn37": 2.018, "Zn43": 2.094}, "bond_angles_degrees": [82.0, 88.4, 95.1, 105.2, 118.6, 165.7], "iao_charge": -1.42, "iao_charge_in_the_clean_stack": -1.41}], "new_bonds_angstrom": {"O95–Al274": 1.78, "O97–Al274": 1.76, "O226–Al274": 1.76, "O251–Al274": 1.81}, "broken_bonds_angstrom": {"Zn39–O89": 2.74}, "largest_move_of_a_host_atom_angstrom": {"within 5 Å": 0.35, "beyond": 0.38}, "included_correction_for_periodic_images_eV": 0.05, "near_atoms_angstrom": {"Al274": [0.0, 0.0, 0.0], "O97": [0.49, -1.45, 0.87], "O226": [1.31, 0.67, -0.97], "O95": [-1.33, -0.72, -0.94], "O251": [-0.54, 1.27, 1.16], "Zn36": [1.36, -0.75, 2.47], "Zn26": [0.57, 2.19, -2.04], "Zn43": [-2.34, 0.62, -1.91], "Zn50": [-3.06, -0.81, 0.23], "Zn37": [-2.02, 2.46, 0.27], "O141": [-1.29, 2.45, -1.6], "Zn58": [-0.85, -1.97, -2.4], "Zn33": [0.93, 2.37, 2.08], "Zn35": [-1.79, 0.81, 2.71], "O99": [-2.42, -1.04, 2.07], "O113": [1.13, -2.45, -2.19], "In20": [2.97, -0.73, -1.73], "O89": [-3.43, 1.08, -0.18], "O240": [3.97, 1.25, -2.26], "O117": [-4.13, -0.28, -2.46], "Zn47": [-4.81, 1.3, 1.2], "Zn39": [-5.12, 1.43, -2.31], "O241": [-4.19, 3.09, -2.86]}}, "change of HSE06's formation energy in a cell of twice the area, eV": 0.0, "higher_forms_without_the_electronic_search": {"HSE06": [{"eV_higher": 0.08, "net_spin_moment_mu_B": 0, "new_bonds_angstrom": {"Zn43–O223": 2.15, "Zn43–O235": 2.17, "O95–Al274": 1.79, "O97–Al274": 1.76, "O226–Al274": 1.77, "O251–Al274": 1.8}, "broken_bonds_angstrom": {"Zn43–O89": 3.49, "Zn43–O117": 2.88}}], "r²SCAN": [{"eV_higher": 0.05, "net_spin_moment_mu_B": 0, "new_bonds_angstrom": {"Zn43–O223": 2.13, "Zn43–O235": 2.18, "O95–Al274": 1.79, "O97–Al274": 1.76, "O226–Al274": 1.77, "O251–Al274": 1.8}, "broken_bonds_angstrom": {"Zn43–O89": 3.52, "Zn43–O117": 2.94}}, {"eV_higher": 0.68, "net_spin_moment_mu_B": 0, "new_bonds_angstrom": {"O95–Al274": 1.86, "O97–Al274": 1.87, "O127–Al187": 1.87, "O141–Al274": 2.02, "O226–Al274": 1.83, "O251–Al274": 1.84}, "broken_bonds_angstrom": {"O127–Al182": 2.91, "O141–Al187": 3.28}}]}}], "to_add_to_HSE06's_formation_energies_eV": {"with Al from amorphous Al₂O₃ that is in equilibrium with the element O": 7.49}, "charges_tried_and_not_held": {"HSE06": {"0": "an electron lay in the stack's own empty states, wholly or in part"}, "r²SCAN": {"0": "an electron lay in the stack's own empty states, wholly or in part"}}, "agreement_of_the_functionals": {"formation_energies_of_one_sign": "1 of 1"}, "run_times": ["r²SCAN relaxation in our DFT code, 8 runs (273 atoms): 41 to 399 s each on 16 vCPUs (AMD EPYC, Intel Xeon).", "search of the defect's forms with the learned potential PET-MAD, 2 runs (273 atoms): 217 to 270 s each on 16 vCPUs (AMD EPYC, Intel Xeon).", "r²SCAN single point with a search for lower states in our DFT code, 2 runs (273 atoms): 156 to 272 s each on 16 vCPUs (AMD EPYC, Intel Xeon).", "r²SCAN rough single points on the proposed forms in our DFT code, 4 runs (273 atoms): 71 to 376 s each on 16 vCPUs (AMD EPYC, Intel Xeon).", "relaxations with a learned potential, and not DFT, 2 runs (273 atoms): 9 to 14 s each on one shared H100.", "HSE06 relaxation in our DFT code, 3 runs (273 atoms): 400 to 1,142 s each on 16 vCPUs (AMD EPYC, Intel Xeon).", "HSE06 single point with a search for lower states in our DFT code, 2 runs (273 atoms): 607 to 1,835 s each on 32 vCPUs (AMD EPYC, Intel Xeon).", "HSE06 relaxation in our DFT code (273 atoms): 397 s on 32 vCPUs (AMD EPYC).", "HISS single point with a search for lower states in our DFT code, 2 runs (273 atoms): 625 to 1,303 s each on 32 vCPUs (AMD EPYC, Intel Xeon).", "TASK single point with a search for lower states in our DFT code, 2 runs (273 atoms): 135 to 301 s each on 16 vCPUs (AMD EPYC, Intel Xeon).", "HSE06 relaxation in our DFT code (546 atoms): 30 s on one H200.", "HSE06 relaxation in our DFT code (546 atoms): 49 s on one H100."]}